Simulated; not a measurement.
{"formula": "CaScMg2Au4", "space_group": "R-3m", "property": "plasma frequency and Fermi velocity", "method": {"name": "r²SCAN", "program": "The DFT code and BoltzTraP2 26.3.1", "known_error": "In our tests on 28 metals, its plasma frequencies missed the measured ones by 13% in the median and were mostly too high, most of all in the magnets Fe and FeSn, at 1.7 and 2.6 times the measured."}, "notes": ["BoltzTraP2 interpolated the bands from 1030 irreducible k-points. The sums over the Fermi surface are at 300 K, without spin–orbit coupling. The plasma frequency is Drude's, unscreened. All electrons are taken to have one mean free path λ, which isn't calculated. Correlations that make electrons heavier are left out."], "structure": {"cell": {"a": 4.759, "c": 23.94}, "sites": [["Ca", "3a", 0, 0, 0], ["Sc", "3b", 0, 0, 0.5], ["Mg", "6c", 0, 0, 0.2483], ["Au", "6c", 0, 0, 0.1299], ["Au", "6c", 0, 0, 0.3841]], "relaxed_in": "r²SCAN", "starting_structure": "a calculated one from the Alexandria database"}, "values": {"plasma_frequency_eV": 5.63, "rms_fermi_velocity_1e5_m_per_s": 6.92, "resistivity_times_mean_free_path_1e-16_ohm_m2": 11.8, "lowest_plasma_frequency_eV": 5.01, "highest_plasma_frequency_eV": 5.91, "resistivity_times_mean_free_path_along_best_axis_1e-16_ohm_m2": 10.7, "resistivity_times_mean_free_path_along_worst_axis_1e-16_ohm_m2": 14.8}, "ground_state": {"method": "r²SCAN", "program": "dft", "energy_above_hull_meV_per_atom": 27, "magnetic_order": "none"}, "notes_on_the_results": {"notes": ["The plasma frequency is 5.91 eV in the ab plane and 5.01 along c, with a root mean square of 5.63. On their own k-mesh, these sums have 0.49 states per eV and atom at the Fermi level.", "The resistivity times λ is 10.7 × 10⁻¹⁶ Ω m² in the ab plane and 14.8 along c, with a harmonic mean of 11.8."]}, "run_times": {"this_property": ["r²SCAN single point with band energies, 2 runs (8 atoms, 256 k-points): 14 s (bands at 58 k-points) and 28 s (bands at 144 k-points) on 4 vCPUs.", "r²SCAN single point with band energies, 5 runs (8 atoms, 256 k-points): from 10 s (bands at 396 k-points) to 19 s (bands at 1,030 k-points) on 16 vCPUs (AMD EPYC), summing to 66 s.", "BoltzTraP2, band interpolation and Boltzmann transport, 4 runs (8 atoms): from 9 s (5 bands, 58 irreducible k-points) to 16 s (6 bands, 1,030 irreducible k-points) on 4 vCPUs (AMD EPYC), summing to 49 s.", "Together these used 24 vCPU-minutes."]}}